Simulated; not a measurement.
{"formula": "Ca3Ni4Cu2", "space_group": "C2/m", "property": "relaxed structure and formation energy", "method": {"name": "r²SCAN", "program": "dft", "known_error": "On alloys and other crystals with few anions or none in our tests, it missed measured formation enthalpies by 0.05 eV per atom and volumes by 1.5% on average. Its competing phases and elements may have used any of our builds. Put on one zero, their energies agreed within 0.13 meV per atom in nine of ten, but about one magnetic run in fifty ended in another state."}, "notes": ["A learned potential took the relaxation's first steps, and DFT finished it. No distortion of lower symmetry was looked for, except any that an order of spins or orbitals brings, so the crystal may be unstable against one.", "The hull is built from a list of measured and predicted phases of these elements, in the same method. Most of those were relaxed by a learned potential and then loosely by DFT, which in a few left the potential's cell as it was.", "In our tests the cohesive energies of 22 transition metals missed by 0.4 eV per atom on average, and a compound carries its elements' errors in proportion.", "The states at the Fermi level are averaged over about 0.1 eV.", "A label such as Ca1 counts that element's sites, in the structure's order.", "The formation energy is relative to fcc Ca, ferromagnetic fcc Ni and fcc Cu.", "Our list of phases has no other structure of this formula, so none was compared."], "structure": {"cell": {"a": 9.946, "b": 4.09, "c": 7.953, "beta": 102.63}, "sites": [["Ca", "2a", 0, 0, 0], ["Ca", "4i", 0.3753, 0, 0.624], ["Ni", "4i", 0.0851, 0, 0.6331], ["Ni", "4i", 0.2469, 0, 0.9182], ["Cu", "4i", 0.3224, 0, 0.2278]], "relaxed_in": "r²SCAN", "before_relaxation": {"source": "a calculated one from the Alexandria database", "space_group": "C2/m", "cell": {"a": 9.996, "b": 4.141, "c": 8.025, "beta": 102.25}, "sites": [["Ca", "2a", 0, 0, 0], ["Ca", "4i", 0.3756, 0, 0.6237], ["Ni", "4i", 0.085, 0, 0.6328], ["Ni", "4i", 0.2493, 0, 0.9183], ["Cu", "4i", 0.3209, 0, 0.2291]]}}, "values": {"formation_energy_eV_per_atom": -0.104, "energy_above_hull_meV_per_atom": 14, "cohesive_energy_eV_per_atom": 3.73, "band_gap_eV": 0.0, "states_at_fermi_level_per_eV_per_atom": 0.5, "unenhanced_sommerfeld_coefficient_mJ_per_K2_per_mol_of_atoms": 1.18, "density_g_per_cm3": 5.07, "volume_Å3_per_atom": 17.54, "magnetic_order": "none", "dimensions_of_bonding": 3, "is_polar": false, "nearest_neighbours_Å": {"Ni–Cu": 2.38, "Ni–Ni": 2.4, "Ca–Ni": 2.67}, "neighbours": {"Ca1": "8 Ni (2 at 2.67, 4 at 3.20 and 2 at 3.21 Å, the nearest two 180° apart), 6 Cu (2 at 3.32 and 4 at 3.46 Å) and 4 Ca at 3.61 Å", "Ca2": "6 Ni (2 at 2.90, 2 at 2.91 and 2 at 2.98 Å), 4 Cu (1 at 2.98, 1 at 3.08 and 2 at 3.23 Å) and 5 Ca (2 at 3.48, 1 at 3.49 and 2 at 3.61 Å)", "Ni1": "2 Ni at 2.40 and 2.48 Å, 2 Cu at 2.41 Å and 6 Ca at 2.90 to 3.21 Å", "Ni2": "3 Cu (2 at 2.38 and 1 at 2.41 Å), 3 Ni (2 at 2.42 and 1 at 2.48 Å) and 4 Ca (1 at 2.67, 1 at 2.90 and 2 at 3.20 Å)", "Cu": "5 Ni (2 at 2.38 and 3 at 2.41 Å) and 5 Ca at 2.98 to 3.32 Å"}, "lowest_mixture_of_other_formulas": [{"formula": "CaNi2", "space_group": "Fd-3m", "share_of_atoms": 0.667, "formation_energy_eV_per_atom": -0.121, "structure_is_from": "the Materials Project"}, {"formula": "CaCu5", "space_group": "P6/mmm", "share_of_atoms": 0.167, "formation_energy_eV_per_atom": -0.115, "structure_is_from": "the Materials Project"}, {"formula": "CaCu", "space_group": "P2_1/m", "share_of_atoms": 0.167, "formation_energy_eV_per_atom": -0.108, "structure_is_from": "the Materials Project"}], "energy_above_that_mixture_meV_per_atom": 14}, "notes_on_the_results": {"notes": ["The relaxed crystal is itself among the listed phases, one from Alexandria.", "No lower state came from starting with parallel or opposed spins."]}, "run_times": {"relaxation_and_ground_state": ["The learned potential PET-OMat, first guess at the structure, which DFT may not use (9 atoms): 9 s on 4 vCPUs (AMD EPYC).", "r²SCAN single point, 8 runs (9 atoms): from 11 s (200 k-points, light settings) to 52 s (200 k-points, spin-polarised, light settings) on 4 vCPUs (AMD EPYC), summing to 4.1 min.", "r²SCAN single point, 3 runs: from 13 s (9 atoms, 576 k-points) to 20 s (18 atoms, 100 k-points, spin-polarised, light settings) on 16 vCPUs (AMD EPYC), summing to 52 s.", "r²SCAN relaxation (9 atoms, 240 k-points, 5 steps): 12 s on 16 vCPUs (AMD EPYC).", "r²SCAN single point with band energies (9 atoms, 300 k-points, bands at 432 k-points): 23 s on 16 vCPUs (AMD EPYC).", "Together these used 40 vCPU-minutes."]}}